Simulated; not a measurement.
{"formula": "Na2WF7", "space_group": "C2/c", "property": "Bader charges", "method": {"name": "r²SCAN+U (U = 3 eV on W), with Bader's analysis of the density", "program": "our DFT code", "known_error": "In our tests on over 100 crystals, our DFT code's and VASP's mean charges of an element differed by 0.01 e in the median, and by about 0.3 e at most, in perchlorates, where our DFT code's match a calculation with all the electrons."}, "notes": ["A Bader charge is not an oxidation state: in a salt it's usually smaller, and in an alloy it also counts how the atoms share the space.", "Our own script averages the atoms' charges, and gives any maximum of the density on a bond between two like atoms of a non-metal or metalloid to those atoms.", "The values leave out spin–orbit coupling.", "The remaining notes are on the crystal's structure and ground state.", "The gap in r²SCAN+U may be too narrow, but a U on Mo or W can also open a gap in a crystal that is really a metal.", "The magnetic orders were compared without spin–orbit coupling, which is strong on W, and can change which is lowest.", "r²SCAN+U can choose the wrong magnetic order, or give one to a crystal that really has none.", "A U can give moments to a compound with one d electron that really has none, as it does the metal SrVO₃, and VO₂, whose ions really pair."], "caution": "The crystal's structure or ground state is in some doubt; see the notes after the results.", "values": {"mean_charges_e": {"Na": 0.92, "W": 3.2, "F": -0.72}, "mean_basin_volumes_Å3": {"Na": 8.7, "W": 9.1, "F": 14.4}}, "structure": {"cell": {"a": 12.35, "b": 6.201, "c": 8.547, "beta": 126.81}, "sites": [["Na", "8f", 0.1891, 0.0871, 0.2891], ["W", "4e", 0, 0.629, 0.25], ["F", "4e", 0, 0.9482, 0.25], ["F", "8f", 0.0857, 0.3249, 0.0252], ["F", "8f", 0.1228, 0.3798, 0.3804], ["F", "8f", 0.1634, 0.2963, 0.7768]], "relaxed_in": "r²SCAN+U (U = 3 eV on W)", "starting_structure": "a calculated one from the Alexandria database"}, "ground_state": {"method": "r²SCAN+U", "program": "our DFT code", "energy_above_hull_meV_per_atom": 27, "magnetic_order": "antiferromagnetic", "kind_of_order_is_decided_in_this_method": false}, "notes_on_the_results": {"notes": ["The basins leave out 3% of the cell, where the density is under 0.001 electrons per bohr³.", "The remaining notes are on the crystal's structure and ground state.", "The magnetic order is undecided, since the lowest states are too close to rank with confidence.", "The gap depends on the order: in r²SCAN+U and on the same k-points, another state, with a net moment of 1.0 μB per formula unit, has a gap that is 0.18 eV narrower."]}, "run_times": {"this_property": ["Our DFT code, r²SCAN+U single point with Bader charges (20 atoms, 144 k-points, spin-polarised): 51 s on 16 vCPUs (Intel Xeon)."]}}